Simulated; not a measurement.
{"formula": "YAsO3", "space_group": "P2_1/m", "property": "electric field gradients and quadrupole couplings", "method": {"name": "r²SCAN", "program": "dft", "known_error": "In our tests on 74 crystals, 83 quadrupole couplings of various elements lay typically 10% from the measured ones, and within 25% four times in five, though small ones can be far off."}, "notes": ["The gradients are for atoms at rest. Vzz is the tensor's principal value of largest size. A coupling is the size of eQVzz/h, for the isotope's tabulated quadrupole moment Q (Stone, IAEA, INDC(NDS)-0833, 2021). A site's number counts its element's sites in the structure's order.", "The remaining notes are on the crystal's structure and ground state.", "The gap in r²SCAN is typically 20 to 30% too narrow, by our tests."], "caution": "Some of these results are doubtful; see the notes after them.", "values": {"sites": {"Y": {"Vzz_1e21_V_per_m2": 5.15, "asymmetry": 0.83}, "As": {"Vzz_1e21_V_per_m2": -27.2, "asymmetry": 0.13, "Vzz_axis": "at 65° to its shortest bond (to O)", "isotope": "75As", "quadrupole_coupling_size_MHz": 204, "highest_NQR_line_MHz": 102}, "O1": {"Vzz_1e21_V_per_m2": 7.54, "asymmetry": 0.4, "isotope": "17O", "quadrupole_coupling_size_MHz": 4.67, "highest_NQR_line_MHz": 1.36}, "O2": {"Vzz_1e21_V_per_m2": 8.43, "asymmetry": 0.08, "isotope": "17O", "quadrupole_coupling_size_MHz": 5.22, "highest_NQR_line_MHz": 1.56}}}, "structure": {"cell": {"a": 4.275, "b": 5.182, "c": 5.86, "beta": 104.65}, "sites": [["Y", "2e", 0.1555, 0.25, 0.3032], ["As", "2e", 0.4148, 0.25, 0.861], ["O", "2e", 0.8343, 0.25, 0.8896], ["O", "4f", 0.2989, 0.5003, 0.652]], "relaxed_in": "r²SCAN", "starting_structure": "a guess, made by putting other elements into another crystal's structure, and relaxing or resizing it with learned potentials"}, "ground_state": {"method": "r²SCAN", "program": "dft", "energy_above_hull_meV_per_atom": 88, "magnetic_order": "none"}, "notes_on_the_results": {"notes": ["By Löwdin's projections, As's p orbital along the axis of Vzz holds 1.02 electrons, and the two across it 0.64 each on average. These counts move charge from anions to cations, so they compare only between sites with like neighbours, and to about 0.03 electron. In our tests such counts followed large changes of a gradient, but not always those of about 10%.", "Where the asymmetry is near 1, Vzz's sign and axis say little.", "The remaining notes are on the crystal's structure and ground state.", "Another structure of this formula, one from Alexandria in space group R3m, lies 10 meV per atom below the crystal."]}, "run_times": {"this_property": ["r²SCAN single point with electric field gradients (10 atoms, 300 k-points): 21 s on 4 vCPUs (Intel Xeon).", "r²SCAN single point (10 atoms, 300 k-points): 27 s on 4 vCPUs (Intel Xeon).", "Together these used 3.2 vCPU-minutes."]}}